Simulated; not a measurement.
{"formula": "Ca2Pt3Ge5", "space_group": "Cmc2_1", "property": "relaxed structure and formation energy", "method": {"name": "r²SCAN", "program": "our DFT code", "known_error": "On alloys and other crystals with few anions or none in our tests, it missed measured formation enthalpies by 0.05 eV per atom and volumes by 1.5% on average. Its competing phases and elements may have used any of our builds. Put on one zero, their energies agreed within 0.13 meV per atom in nine of ten, but about one magnetic run in fifty ended in another state."}, "notes": ["A learned potential took the relaxation's first steps, and DFT finished it. No distortion of lower symmetry was looked for, except any that an order of spins or orbitals brings, so the crystal may be unstable against one.", "The values with spin–orbit coupling rest on a further run, with no atom moved. All the others leave it out. In our tests on six compounds, our DFT code and VASP differed by 0.01 eV per atom on average in the coupling's effect on the formation energy.", "The hull is built from a list of measured and predicted phases of these elements, in the same method. Most of those were relaxed by a learned potential and then loosely by DFT, which in a few left the potential's cell as it was.", "In our tests the cohesive energies of 22 transition metals missed by 0.4 eV per atom on average, and a compound carries its elements' errors in proportion.", "The states at the Fermi level are averaged over about 0.1 eV.", "A label such as Ca1 counts that element's sites, in the structure's order.", "The formation energy is relative to fcc Ca, fcc Pt and diamond Ge."], "values": {"formation_energy_eV_per_atom": -0.708, "energy_above_hull_meV_per_atom": 31, "cohesive_energy_eV_per_atom": 4.77, "band_gap_eV": 0.0, "states_at_fermi_level_per_eV_per_atom": 0.28, "unenhanced_sommerfeld_coefficient_mJ_per_K2_per_mol_of_atoms": 0.65, "density_g_per_cm3": 9.32, "volume_Å3_per_atom": 18.32, "magnetic_order": "none", "formation_energy_with_spin_orbit_eV_per_atom": -0.695, "band_gap_with_spin_orbit_eV": 0.0, "states_at_fermi_level_with_spin_orbit_per_eV_per_atom": 0.28, "dimensions_of_bonding": 3, "is_polar": true, "nearest_neighbours_Å": {"Pt–Ge": 2.47, "Ca–Pt": 2.85, "Ca–Ge": 2.94}, "neighbours": {"Ca1": "6 Pt at 2.85 to 3.51 Å, 8 Ge (2 at 2.94, 1 at 3.14 and 5 at 3.23 Å) and 2 Ca at 3.59 Å", "Ca2": "10 Ge at 3.00 to 3.52 Å and 5 Pt (2 at 3.14, 2 at 3.33 and 1 at 3.35 Å) [1 more Ge at 3.99 Å]", "Pt1": "6 Ge at 2.51 to 2.73 Å and 3 Ca (1 at 2.85 and 2 at 3.14 Å)", "Pt2": "7 Ge at 2.59 to 2.71 Å and 2 Ca at 3.33 Å", "Pt3": "5 Ge (2 at 2.47, 2 at 2.63 and 1 at 2.71 Å) and 5 Ca (2 at 3.05, 2 at 3.21 and 1 at 3.35 Å)", "Ge1": "3 Pt (2 at 2.47 and 1 at 2.54 Å), 1 Ge at 2.79 Å and 4 Ca (2 at 3.01, 1 at 3.14 and 1 at 3.23 Å)", "Ge2": "4 Pt (1 at 2.51, 2 at 2.61 and 1 at 2.71 Å), 3 Ge (1 at 2.89 and 2 at 3.09 Å) and 3 Ca (2 at 3.07 and 1 at 3.24 Å)", "Ge3": "3 Pt (2 at 2.60 and 1 at 2.69 Å), 4 Ge (1 at 2.79, 1 at 2.89 and 2 at 3.09 Å) and 3 Ca (2 at 3.00 and 1 at 3.24 Å)", "Ge4": "4 Pt (1 at 2.59, 1 at 2.63 and 2 at 2.73 Å), 1 Ge at 2.74 Å and 3 Ca (2 at 3.23 and 1 at 3.52 Å) [4 more Ge at 3.27 to 3.46 Å]", "Ge5": "4 Pt (3 at 2.63 and 1 at 2.71 Å), 1 Ge at 2.74 Å and 5 Ca (2 at 2.94, 2 at 3.23 and 1 at 3.35 Å) [2 more Ge at 3.27 Å]"}, "shortest_distances_of_other_pairs_Å": {"Pt–Pt": 3.95}, "lowest_mixture_of_other_formulas": [{"formula": "CaPt2Ge2", "space_group": "P2_1/c", "share_of_atoms": 0.5, "formation_energy_eV_per_atom": -0.848, "structure_is_from": "OQMD"}, {"formula": "CaPtGe2", "space_group": "Immm", "share_of_atoms": 0.4, "formation_energy_eV_per_atom": -0.787, "structure_is_from": "the Materials Project"}, {"formula": "Ge", "share_of_atoms": 0.1}], "energy_above_that_mixture_meV_per_atom": 31}, "structure": {"cell": {"a": 4.279, "b": 24.761, "c": 6.916}, "sites": [["Ca", "4a", 0, 0.0197, 0], ["Ca", "4a", 0, 0.3238, 0.0105], ["Pt", "4a", 0, 0.1067, 0.7305], ["Pt", "4a", 0, 0.2794, 0.5202], ["Pt", "4a", 0, 0.4438, 0.7853], ["Ge", "4a", 0, 0.1014, 0.3637], ["Ge", "4a", 0, 0.2055, 0.8102], ["Ge", "4a", 0, 0.2077, 0.2276], ["Ge", "4a", 0, 0.3831, 0.4736], ["Ge", "4a", 0, 0.4522, 0.1646]], "relaxed_in": "r²SCAN", "before_relaxation": {"source": "a calculated one from the Alexandria database", "space_group": "Cmc2_1", "cell": {"a": 4.334, "b": 24.929, "c": 6.965}, "sites": [["Ca", "4a", 0, 0.0195, 0], ["Ca", "4a", 0, 0.3245, 0.0136], ["Pt", "4a", 0, 0.1066, 0.7298], ["Pt", "4a", 0, 0.2789, 0.5256], ["Pt", "4a", 0, 0.4446, 0.7859], ["Ge", "4a", 0, 0.1011, 0.3611], ["Ge", "4a", 0, 0.2052, 0.8146], ["Ge", "4a", 0, 0.2074, 0.2301], ["Ge", "4a", 0, 0.3829, 0.4772], ["Ge", "4a", 0, 0.452, 0.1658]]}}, "notes_on_the_results": {"notes": ["Another structure of this formula, one from OQMD in space group Ibam, lies 28 meV per atom below the crystal. That structure has a formation energy of −0.736 eV per atom and 18.9 Å³ per atom, and is listed with 20 atoms in its primitive cell. On its own mesh of k-points, that structure's gap is zero in r²SCAN.", "No lower state came from starting with parallel spins."]}, "run_times": {"relaxation_and_ground_state": ["The learned potential PET-MAD, first guess at the structure, which DFT may not use (20 atoms): 14 s on 4 vCPUs (AMD EPYC).", "Our DFT code, r²SCAN single point (20 atoms, 36 k-points, spin-polarised): 87 s on 4 vCPUs (Intel Xeon).", "Our DFT code, r²SCAN single point, 4 runs (20 atoms): from 15 s (135 k-points, light settings) to 44 s (135 k-points, spin-polarised, light settings) on 16 vCPUs (Intel Xeon), summing to 2.3 min.", "Our DFT code, r²SCAN relaxation (20 atoms, 120 k-points, 6 steps): 38 s on 16 vCPUs (Intel Xeon).", "Our DFT code, r²SCAN single point with band energies (20 atoms, 120 k-points, bands at 123 k-points): 97 s on 16 vCPUs (Intel Xeon).", "Our DFT code, r²SCAN single point with density of states (20 atoms, 100 k-points, 800-point k-mesh for the density of states): 49 s on 16 vCPUs (Intel Xeon).", "Our DFT code, r²SCAN+SOC single point with density of states (20 atoms, 100 k-points, 800-point k-mesh for the density of states): 5.3 min on 16 vCPUs (Intel Xeon).", "Together these used 3.0 vCPU-hours."]}}